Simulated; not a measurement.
{"material": "Nb₃Rh on ZnO(10-10)", "family": "contacts to zinc oxide and gallium oxide", "design": {"semiconductor": "ZnO", "face": "(10-10)", "contact": "Nb3Rh"}, "name": "Nb₃Rh on ZnO(10-10)", "semiconductor": "ZnO", "semiconductor_face": "(10-10)", "contact": "Nb3Rh", "contact_structure": "relaxed from COD 1538197", "contact_space_group": "Pm-3n", "spin": "none, so any magnetic order is left out", "terminating_element": null, "segregated_element": null, "method": "Periodic cells of alternating semiconductor and contact, each with two interfaces and its own orientation of the contact, which takes the strain. The learned potential PET-MAD chose each cell's endings and arrangement. Our DFT code then relaxed all but the semiconductor's middle in r²SCAN (PAW, 480 eV). A barrier joins r²SCAN's Fermi level to the bulk's HSE06 band edges through the electrostatic potential in that middle, with spin–orbit coupling in the valence edge. It and the interface energy are means of the cell's two interfaces. The interface energy is against the bulk semiconductor and the strained contact, whose strain energy is the learned potential's, at the chemical potentials given, which are in the middle of any range that is left free, and against the pure element for any added atoms. That with no reservoir has each cell at the potentials that favour it least, of those that the two crystals allow. A relaxation has settled once its forces are under 0.12 eV/Å and the next step promises under 0.03 eV, or once they are under 0.35 eV/Å and two steps have gained under 0.03 eV.", "check_against_measurements": {"summary": "This method failed its comparison with measurements on such contacts. Against published electron barriers of 28 contacts on ZnO and β-Ga₂O₃, it was 0.57 eV off (root mean square), and 0.28 eV too low on average. The difference between two contacts was 0.75 eV off, which is worse than the 0.25 eV of predicting none, as it makes barriers vary with the metal far more than measured ones do. Compounds and interface energies are unchecked. That comparison came before the search was made to favour stoichiometric faces, and a rerun of most of its cases was still worse than predicting none. The calculated gaps of ZnO and β-Ga₂O₃ are only 2.50 and 4.19 eV, against a measured 3.35 (as quoted in Allen's thesis, University of Canterbury, 2008) and 4.88 (as quoted by Mock et al., Physical Review B 96, 245205, 2017), so hole barriers are probably too low. So these values are this method's, and aren't known to be a real contact's.", "properties": {}}, "notes": ["every interface is clean and at 0 K; the search lets the outer 3 to 4 Å of each crystal mix, which for a reactive metal can take up most or all of the contact, as that may be only 11 Å thick", "the search is short and can miss the lowest arrangement, and the barriers have no image lowering or band bending", "the k-mesh is shifted to leave out the zone's centre, so states at a band's very edge aren't sampled; a negative barrier means that the Fermi level lies in the band, and its size is rough", "VASP supplied the band edges' small steps from the k-mesh to the true extrema, and the spin–orbit shift", "in choosing the cells, any more or less O than a stoichiometric face has was priced at whichever end of the semiconductor's range of chemical potentials favours it least"], "caution": "Some of these results are doubtful; see the notes after them.", "electron_barrier_eV": -0.03, "hole_barrier_eV": 2.53, "hse06_band_gap_eV": 2.5, "interface_energy_J_per_m2": -0.03, "interface_energy_with_no_reservoir_J_per_m2": 0.81, "values_are": "means over the cells", "cells_without_a_result": 0, "barrier_standard_error_eV": 0.27, "barrier_standard_error_is": "from the 0.27 eV by which such a contact's cells usually scatter", "chemical_potentials_against_the_elements_eV": {"Zn": -1.64, "O": -1.64, "Nb": -0.21, "Rh": -0.63}, "cells": [{"contact_face": "(100)", "contact_strains_percent": [1.5, -5.6], "area_angstrom2": 50.8, "formula": "Nb32O54Rh10Zn51", "electron_barrier_eV": -0.03, "hole_barrier_eV": 2.53, "interface_energy_J_per_m2": -0.03, "k_mesh": [6, 4, 1], "largest_force_eV_per_angstrom": 0.102, "relaxation_settled": true, "thickest_mixed_layer_angstrom": 0.1, "contact_atoms": 42, "contact_atoms_over_3.6_angstrom_from_the_semiconductors": 23, "structure_from_the_learned_potential": {"lattice_angstrom": [[0.0, 5.226, 0.0], [-9.716, 0.0, 0.0], [2.995, 0.587, 38.171]], "species": ["Nb", "Nb", "Nb", "Nb", "Nb", "Rh", "Rh", "Nb", "Nb", "Nb", "O", "O", "O", "Zn", "Zn", "Zn", "O", "Zn", "O", "Zn", "O", "Zn", "O", "Zn", "Zn", "O", "O", "Zn", "O", "O", "Zn", "Zn", "O", "Zn", "O", "O", "O", "Zn", "Zn", "Zn", "Zn", "O", "Zn", "O", "Zn", "O", "Zn", "O", "Zn", "O", "Zn", "O", "Zn", "O", "Zn", "O", "Zn", "O", "Zn", "O", "Zn", "O", "Zn", "O", "Zn", "O", "Zn", "O", "Zn", "O", "Zn", "O", "Zn", "O", "Zn", "O", "Zn", "O", "Zn", "O", "Zn", "O", "Zn", "O", "Zn", "O", "Zn", "O", "Zn", "Zn", "Zn", "O", "O", "O", "O", "O", "Zn", "Zn", "Zn", "O", "Zn", "Zn", "O", "Zn", "O", "O", "Zn", "Zn", "O", "O", "Zn", "Nb", "O", "O", "O", "O", "Nb", "Rh", "Nb", "Rh", "Nb", "Nb", "Nb", "Nb", "Nb", "Nb", "Nb", "Nb", "Nb", "Rh", "Rh", "Nb", "Nb", "Rh", "Rh", "Nb", "Nb", "Nb", "Nb", "Nb", "Nb", "Nb", "Nb", "Nb", "Nb", "Rh", "Rh"], "cartesian_positions_angstrom": [[-4.934, 4.696, -15.664], [-9.705, 4.823, -15.472], [-2.539, 3.45, -14.594], [-2.456, 0.836, -14.471], [-7.212, 3.407, -14.337], [-4.896, 2.017, -14.429], [-0.093, 2.34, -14.299], [-7.432, 0.738, -13.918], [-4.715, 4.748, -13.036], [-0.48, 4.941, -12.83], [-2.609, 4.58, -12.85], [-6.601, 4.377, -12.667], [-8.542, 0.566, -12.074], [-8.626, 2.618, -12.04], [-1.612, 2.159, -12.004], [-4.767, 1.976, -11.906], [-4.836, 3.236, -10.386], [-4.824, 5.258, -10.319], [-1.613, 3.248, -10.328], [-1.644, 0.047, -10.3], [-8.155, 3.168, -10.265], [-8.101, 5.149, -10.212], [-6.474, 0.586, -9.367], [-6.474, 2.58, -9.392], [-3.235, 2.613, -9.338], [-3.221, 0.616, -9.295], [-0.003, 0.591, -9.29], [-0.054, 2.565, -9.262], [-6.475, 3.218, -7.537], [-3.243, 3.23, -7.491], [-6.475, 5.204, -7.464], [-3.236, 5.211, -7.42], [-0.008, 3.228, -7.444], [-9.718, 5.206, -7.411], [-4.868, 0.621, -6.542], [-8.081, 0.618, -6.54], [-1.623, 0.624, -6.518], [-4.87, 2.602, -6.545], [-8.078, 2.599, -6.539], [-1.636, 2.6, -6.515], [-4.86, 0.002, -4.654], [-4.859, 3.245, -4.693], [-1.62, 0.0, -4.64], [-1.622, 3.249, -4.671], [-8.095, 0.001, -4.653], [-8.094, 3.245, -4.688], [-6.478, 2.62, -3.74], [-6.478, 0.64, -3.74], [-3.239, 2.62, -3.74], [-3.239, 0.64, -3.74], [0.0, 2.62, -3.74], [0.0, 0.64, -3.74], [-3.239, 0.008, -1.87], [-3.239, 3.253, -1.87], [0.0, 0.008, -1.87], [0.0, 3.253, -1.87], [-6.478, 0.008, -1.87], [-6.478, 3.253, -1.87], [-4.858, 2.62, -0.935], [-4.858, 0.64, -0.935], [-1.619, 2.62, -0.935], [-1.619, 0.64, -0.935], [-8.097, 2.62, -0.935], [-8.097, 0.64, -0.935], [-1.619, 0.008, 0.935], [-1.619, 3.253, 0.935], [-8.097, 0.008, 0.935], [-8.097, 3.253, 0.935], [-4.858, 0.008, 0.935], [-4.858, 3.253, 0.935], [-3.239, 2.62, 1.87], [-3.239, 0.64, 1.87], [0.0, 2.62, 1.87], [0.0, 0.64, 1.87], [-6.478, 2.62, 1.87], [-6.478, 0.64, 1.87], [0.0, 0.008, 3.74], [0.0, 3.253, 3.74], [-6.478, 0.008, 3.74], [-6.478, 3.253, 3.74], [-3.239, 0.008, 3.74], [-3.239, 3.253, 3.74], [-1.619, 2.622, 4.672], [-1.608, 0.636, 4.691], [-8.103, 2.612, 4.661], [-8.108, 0.629, 4.691], [-4.853, 2.631, 4.653], [-4.86, 0.659, 4.626], [-4.833, 5.245, 6.459], [-8.155, 5.203, 6.54], [-1.588, 5.223, 6.546], [-4.822, 3.266, 6.533], [-1.585, 3.241, 6.566], [-8.162, 3.221, 6.562], [-6.509, 0.664, 7.333], [-3.22, 0.658, 7.37], [-6.477, 2.644, 7.368], [-3.205, 2.633, 7.5], [-0.031, 2.563, 7.536], [-9.703, 0.573, 7.645], [-6.037, 0.084, 9.105], [-3.608, 5.278, 9.238], [-6.421, 3.313, 9.26], [-0.267, 5.081, 9.434], [-3.242, 3.301, 9.395], [-0.057, 3.133, 9.477], [-4.846, 2.265, 9.969], [-8.028, 2.525, 10.087], [-1.937, 0.682, 10.105], [-7.326, 0.748, 10.593], [-1.748, 2.677, 10.625], [-6.387, 4.825, 11.827], [-0.029, 0.133, 11.765], [-7.846, 3.447, 11.845], [-4.24, 0.114, 11.89], [-5.193, 2.92, 12.038], [-2.032, 0.099, 12.056], [-1.89, 2.752, 13.308], [-9.178, 3.992, 13.316], [-6.803, 2.453, 13.474], [-9.261, 1.305, 13.412], [-4.313, 1.398, 13.515], [-4.237, 4.016, 13.581], [-6.745, 5.261, 14.612], [-1.884, 0.145, 14.748], [-0.678, 2.704, 15.951], [-5.544, 2.697, 16.062], [-3.11, 2.697, 16.064], [-7.971, 2.688, 15.975], [-9.163, 0.058, 15.969], [-4.341, 0.09, 16.077], [-1.906, 0.085, 17.331], [-6.753, 0.079, 17.309], [-1.907, 2.689, 18.608], [-6.754, 2.696, 18.637], [-9.178, 1.386, 18.544], [-4.345, 1.394, 18.678], [-9.176, 4.001, 18.572], [-4.345, 4.007, 18.704], [-1.894, 0.062, 19.908], [-6.762, 0.089, 19.969], [-0.689, 2.666, 21.128], [-5.551, 2.686, 21.371], [-3.129, 2.644, 21.295], [-7.962, 2.691, 21.176], [-9.172, 0.09, 21.159], [-4.352, 0.097, 21.29]]}, "structure_relaxed_in_r2scan": {"lattice_angstrom": [[0.0, 5.226, 0.0], [-9.716, 0.0, 0.0], [3.015, 0.632, 38.182]], "species": ["Nb", "Nb", "Nb", "Nb", "Nb", "Rh", "Rh", "Nb", "Nb", "Nb", "O", "O", "O", "Zn", "Zn", "Zn", "O", "Zn", "O", "Zn", "O", "Zn", "O", "Zn", "Zn", "O", "O", "Zn", "O", "O", "Zn", "Zn", "O", "Zn", "O", "O", "O", "Zn", "Zn", "Zn", "Zn", "O", "Zn", "O", "Zn", "O", "Zn", "O", "Zn", "O", "Zn", "O", "Zn", "O", "Zn", "O", "Zn", "O", "Zn", "O", "Zn", "O", "Zn", "O", "Zn", "O", "Zn", "O", "Zn", "O", "Zn", "O", "Zn", "O", "Zn", "O", "Zn", "O", "Zn", "O", "Zn", "O", "Zn", "O", "Zn", "O", "Zn", "O", "Zn", "Zn", "Zn", "O", "O", "O", "O", "O", "Zn", "Zn", "Zn", "O", "Zn", "Zn", "O", "Zn", "O", "O", "Zn", "Zn", "O", "O", "Zn", "Nb", "O", "O", "O", "O", "Nb", "Rh", "Nb", "Rh", "Nb", "Nb", "Nb", "Nb", "Nb", "Nb", "Nb", "Nb", "Nb", "Rh", "Rh", "Nb", "Nb", "Rh", "Rh", "Nb", "Nb", "Nb", "Nb", "Nb", "Nb", "Nb", "Nb", "Nb", "Nb", "Rh", "Rh"], "cartesian_positions_angstrom": [[-4.948, 4.704, -15.664], [-9.713, 4.828, -15.477], [-2.576, 3.438, -14.616], [-2.453, 0.801, -14.547], [-7.208, 3.374, -14.365], [-4.923, 2.01, -14.446], [-0.125, 2.386, -14.246], [-7.478, 0.701, -13.956], [-4.76, 4.739, -13.061], [-0.52, 4.965, -12.854], [-2.649, 4.603, -12.893], [-6.637, 4.309, -12.681], [-8.535, 0.569, -12.106], [-8.631, 2.646, -12.051], [-1.624, 2.184, -11.975], [-4.708, 1.995, -11.932], [-4.82, 3.269, -10.394], [-4.809, 5.294, -10.338], [-1.603, 3.312, -10.314], [-1.635, 0.116, -10.32], [-8.148, 3.182, -10.272], [-8.093, 5.173, -10.245], [-6.476, 0.605, -9.367], [-6.452, 2.598, -9.423], [-3.226, 2.647, -9.352], [-3.217, 0.654, -9.272], [0.022, 0.619, -9.281], [-0.051, 2.594, -9.275], [-6.469, 3.226, -7.544], [-3.24, 3.244, -7.482], [-6.472, 5.213, -7.487], [-3.232, 5.224, -7.432], [-0.005, 3.239, -7.436], [-9.714, 5.219, -7.428], [-4.87, 0.628, -6.536], [-8.075, 0.626, -6.533], [-1.616, 0.633, -6.509], [-4.868, 2.607, -6.555], [-8.072, 2.604, -6.552], [-1.633, 2.607, -6.521], [-4.86, 0.003, -4.666], [-4.86, 3.246, -4.687], [-1.619, 0.0, -4.649], [-1.622, 3.25, -4.663], [-8.095, 0.002, -4.665], [-8.093, 3.245, -4.684], [-6.478, 2.62, -3.74], [-6.478, 0.64, -3.74], [-3.239, 2.62, -3.74], [-3.239, 0.64, -3.74], [0.0, 2.62, -3.74], [0.0, 0.64, -3.74], [-3.239, 0.008, -1.87], [-3.239, 3.253, -1.87], [0.0, 0.008, -1.87], [0.0, 3.253, -1.87], [-6.478, 0.008, -1.87], [-6.478, 3.253, -1.87], [-4.858, 2.62, -0.935], [-4.858, 0.64, -0.935], [-1.619, 2.62, -0.935], [-1.619, 0.64, -0.935], [-8.097, 2.62, -0.935], [-8.097, 0.64, -0.935], [-1.619, 0.008, 0.935], [-1.619, 3.253, 0.935], [-8.097, 0.008, 0.935], [-8.097, 3.253, 0.935], [-4.858, 0.008, 0.935], [-4.858, 3.253, 0.935], [-3.239, 2.62, 1.87], [-3.239, 0.64, 1.87], [0.0, 2.62, 1.87], [0.0, 0.64, 1.87], [-6.478, 2.62, 1.87], [-6.478, 0.64, 1.87], [0.0, 0.008, 3.74], [0.0, 3.253, 3.74], [-6.478, 0.008, 3.74], [-6.478, 3.253, 3.74], [-3.239, 0.008, 3.74], [-3.239, 3.253, 3.74], [-1.618, 2.619, 4.685], [-1.604, 0.634, 4.693], [-8.105, 2.612, 4.674], [-8.109, 0.63, 4.687], [-4.852, 2.631, 4.662], [-4.858, 0.661, 4.616], [-4.823, 5.262, 6.465], [-8.155, 5.211, 6.558], [-1.564, 5.231, 6.575], [-4.82, 3.282, 6.521], [-1.581, 3.251, 6.56], [-8.16, 3.232, 6.556], [-6.499, 0.682, 7.32], [-3.205, 0.677, 7.36], [-6.47, 2.662, 7.375], [-3.205, 2.647, 7.508], [-0.033, 2.581, 7.556], [-9.686, 0.587, 7.674], [-6.038, 0.106, 9.115], [-3.601, 5.31, 9.248], [-6.426, 3.33, 9.25], [-0.152, 5.127, 9.519], [-3.247, 3.329, 9.378], [-0.047, 3.159, 9.466], [-4.844, 2.304, 9.987], [-8.028, 2.489, 10.061], [-1.919, 0.687, 10.109], [-7.409, 0.664, 10.508], [-1.749, 2.705, 10.595], [-6.431, 4.786, 11.837], [-0.037, 0.159, 11.751], [-7.917, 3.383, 11.822], [-4.207, 0.164, 11.911], [-5.245, 3.015, 11.974], [-2.037, 0.144, 12.061], [-1.912, 2.76, 13.251], [-9.2, 3.989, 13.289], [-6.798, 2.426, 13.447], [-9.215, 1.298, 13.393], [-4.379, 1.37, 13.564], [-4.257, 4.016, 13.588], [-6.755, 5.186, 14.569], [-1.906, 0.163, 14.745], [-0.694, 2.702, 15.888], [-5.555, 2.677, 16.07], [-3.115, 2.701, 16.075], [-7.974, 2.688, 15.925], [-9.154, 0.059, 15.956], [-4.36, 0.08, 16.11], [-1.906, 0.073, 17.316], [-6.76, 0.06, 17.32], [-1.899, 2.686, 18.594], [-6.765, 2.686, 18.626], [-9.186, 1.383, 18.505], [-4.349, 1.379, 18.694], [-9.189, 4.004, 18.534], [-4.342, 4.006, 18.732], [-1.898, 0.064, 19.909], [-6.76, 0.095, 19.976], [-0.692, 2.664, 21.123], [-5.557, 2.69, 21.412], [-3.126, 2.652, 21.268], [-7.957, 2.718, 21.159], [-9.169, 0.092, 21.114], [-4.347, 0.093, 21.309]]}}], "notes_on_the_results": {"notes": ["in cell 1 one or more of the contact's atoms have at least four O neighbours, as in their oxide, which the mixed layer's thickness can miss; the barrier is that of this reacted interface", "at electron barriers under 0.37 eV the Fermi level is inside r²SCAN's own conduction band, whose electrons may hold the barrier up", "a negative interface energy may mean that the two crystals gain by reacting, or may come from where a free chemical potential was put in its range. The barrier is that of the arrangements found, and another search could give a different one", "the search could add or remove atoms at the chemical potentials given, as if from a reservoir, and the interface energy includes what that gained; had the two crystals been their only source, with pure elements left over, the same cells would give 0.81 J/m², or less if those elements reacted in turn"]}, "run_times": ["structure search with the learned potential PET-MAD (147 atoms): 506 s on 16 vCPUs (Intel Xeon).", "r²SCAN relaxation in our DFT code (147 atoms): 445 s on 16 vCPUs (Intel Xeon).", "r²SCAN single point in our DFT code (147 atoms): 1,533 s on 16 vCPUs (Intel Xeon)."]}